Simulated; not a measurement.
{"formula": "Ca3Rh2As3", "space_group": "Cmcm", "property": "optical response and colour of a metal", "method": {"name": "r²SCAN", "program": "dft", "known_error": "In our tests on 21 metals, its reflectance near 633 nm missed the measured one by 4 percentage points in the median, but by 19 to 28 in copper, TiN and AuAl₂, and in an earlier test by 38 in VN."}, "notes": ["The spectrum is that of independent particles, without local fields or spin–orbit coupling. The free electrons' damping isn't calculated, but taken as 0.1 eV. The transitions between bands are smeared by 0.1 eV, and their lifetimes, which would smooth peaks and dips, are left out.", "A reflectance is a flat surface's at normal incidence, and the colour is that of its mirror reflection in daylight. They and ε are means over polarisations. The film is free-standing and has that mean ε, and the sunlight is AM1.5G. The sphere is far smaller than the wavelength, and a value for a range is a mean over photon energy.", "The lowest plasmon is taken as the first energy at which ε₁ rises through zero with an ε₂ under 2, or under 5 if that zero is sharp. The strongest peak of energy loss can lie far higher. Over 8 eV ε₁ often grazes zero, so the plasmon can be many eV wide, and another zero could have counted. Its energy hasn't been tested against measurement."], "caution": "The crystal's structure or ground state is in some doubt; see the notes after the results.", "values": {"unscreened_plasma_energy_of_free_electrons_eV": 3.08, "least_unscreened_plasma_energy_over_polarisations_eV": 2.16, "polarisation_of_plasmon_and_onset": "along a", "lowest_plasmon_eV": 15.4, "interband_onset_eV": null, "reflectance_percent": {"450 nm": 31, "550 nm": 43, "633 nm": 47, "650 nm": 47}, "permittivity_at_633_nm": {"ε1": 0.18, "ε2": 14}, "interband_ε2": {"0.5 eV": 29, "0.75 eV": 19, "1 eV": 19, "1.25 eV": 14, "1.5 eV": 15, "2 eV": 13, "3 eV": 7.5, "5 eV": 7.7}, "colour_CIELAB": {"L*": 71, "a*": 0, "b*": 13, "C*": 13}, "sunlight_absorbed_by_an_opaque_piece_percent": 53, "daylight_through_a_10_nm_film_percent": 40, "width_of_hyperbolic_range_eV": 0.0, "absorption_of_a_small_sphere_in_water_um2_per_um3": {"400 to 700 nm": 22, "700 to 1350 nm": 7.6}, "mean_interband_ε2_from_800_to_2500_nm": 18}, "structure": {"cell": {"a": 4.298, "b": 10.694, "c": 14.224}, "sites": [["Ca", "4c", 0, 0.138, 0.25], ["Ca", "8f", 0, 0.4168, 0.1108], ["Rh", "8f", 0, 0.2944, 0.5952], ["As", "4c", 0, 0.8334, 0.25], ["As", "8f", 0, 0.1276, 0.0371]], "relaxed_in": "r²SCAN", "starting_structure": "a calculated one from the Alexandria database"}, "ground_state": {"method": "r²SCAN", "program": "dft", "energy_above_hull_meV_per_atom": 75, "magnetic_order": "none"}, "notes_on_the_results": {"notes": ["The free electrons' plasma energy is 3.08 eV (4.4 along a, 2.2 along b and 2.2 along c). The plasmon is given for light polarised along a, where the crystal conducts best. That polarisation's ε₁ first rises through zero at 2.01 eV, but with an ε₂ of 11 that is too damped to count as a plasmon. The lowest zero that is sharp, or has little loss, is the plasmon at 15.40 eV.", "For light polarised along a, the ε₂ of the transitions between bands is already over 1 at 0.3 eV, the lowest energy that is looked at, so no onset is given. A clear window, in which it stays under 1 just above the plasmon, is looked for only where the plasmon lies under 5 eV.", "At 633 nm, by axis, ε is −0.32 + 10i along a, −0.19 + 11i along b and 1.0 + 19i along c. Depending on the polarisation, it reflects 43% along a, 45% along b and 52% along c, a contrast of 8 points by the unrounded values.", "The absorption of a small sphere of it in water has no strong, clear peak between 0.5 and 5 eV, but rises to 47 μm² per μm³ by 5 eV. The sphere's plasmon needs ε₁ near −3.5 and a small ε₂.", "From 0.48 eV to 2.62 eV, ε₁ is negative for one polarisation and positive for another, and that is the widest of several such stretches. But to count as hyperbolic it has to be larger in size than ε₂ in both, and no such range is 0.05 eV wide. Within that stretch it comes nearest at 1.17 eV, where ε is −7.2 + 13i along a, 3.1 + 17i along b and 8.1 + 15i along c.", "The remaining notes are on the crystal's structure and ground state.", "Started from a learned potential's guess instead, DFT relaxes the crystal into another form, with space group Cmcm and 20.59 Å³ per atom, which is 10 meV per atom lower, and which the energy above the hull doesn't count."]}, "run_times": {"this_property": ["r²SCAN single point with independent-particle optics (16 atoms, 192 k-points, 255 bands, k·p interpolation between the k-points): 2.5 min on 16 vCPUs (Intel Xeon)."]}}